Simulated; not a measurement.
{"material": "amorphous SiO₂/largely crystalline HfO₂ with an oxide layer of 75% Zr and 25% Ti", "family": "dipole layers between amorphous silica and largely crystalline hafnia", "design": {"dopant": "Zr", "codopant": "Ti", "share": 25}, "added_cations_1e14_per_cm2": {"Ti": 1.81, "Zr": 5.44}, "method": "Learned potentials made this structure. NEP89 quenched the two films, and PET-MAD relaxed them, and then, with every mass set to 25 u, melted the middle of the stack at 5000 K, held it at 3200 K for 4.5 ps, cooled it to 1400 K in 9 ps and then to 100 K, and relaxed it. r²SCAN at 500 eV (PAW, Γ point, dipole correction) then relaxed it for up to 12 steps, towards 0.12 eV/Å. Atoms tagged 0 stayed where the potentials put them, and those tagged 2 moved as one body. The undoped stacks' and crystalline oxides' values were calculated beforehand in the DFT code, with the same PAW files. A threshold shift is the vacuum step of a blank, which is the same stack with a layer of HfO₂, less this stack's.", "check_against_measurements": "This method missed its check: for six elements, differences between mean shifts were 0.32 V off, where 0.25 was allowed and predicting no change gives 0.44. That supports a large change's direction, and not its size. The other quantities are unchecked. Measured with Ti alone, in other stacks: about +0.25 V for 1 nm of its oxide (Maeng et al., Applied Physics Letters 96, 082905, 2010). No measured shift was compared for Zr.", "limits": "There is no silicon channel, gate metal or fixed charge, and the layer was put at the interface by hand. The potentials have no explicit long-range electrostatics. PET-MAD's energies favour large dipoles more than r²SCAN's do, so it probably exaggerates differences between layers. The slab's free faces can set its gap. The melt's height is fixed by an assumed volume for each oxide, which the added thickness mostly repeats.", "note": "This is one small glass. Its step scatters from glass to glass by 0.6 to 1.2 V, depending on the layer, so only the mean of many is a prediction. A state's shares are as the DFT code divides it among the atoms, and another division would give other shares.", "zero_of_the_shifts": "The blank only adds HfO₂ to HfO₂, which should shift nothing, yet its vacuum step lies 0.26 ± 0.05 V from that of the stack with no layer, for an unknown cause. So the zero of these shifts is unsure by about that much, and those from the blank were mostly more negative than the measured ones. This layer's mean shift is negative from the blank and positive from the stack with no layer, so the calculation doesn't show which way it moves a threshold.", "threshold_shift_of_all_cells_V": {"mean": -0.047, "standard_error": 0.061, "cells": 127, "mean_from_the_stack_with_no_layer": 0.218}, "r2SCAN": {"vacuum_step_hafnia_less_silica_eV": -0.864, "slab_gap_eV": 3.464, "highest_filled_state_shares": {"O": 0.95, "Si": 0.0, "Hf": 0.04, "Zr": 0.0, "Ti": 0.0}, "lowest_empty_state_shares": {"O": 0.25, "Si": 0.01, "Hf": 0.08, "Zr": 0.05, "Ti": 0.61}, "threshold_shift_V": -0.163, "largest_force_left_eV_per_angstrom": 0.044, "dopants": {"Ti": {"effective_coordination_number": 4.01, "oxygen_bond_angstrom": 1.835, "share_of_its_oxygens_on_Si": 0.33, "share_of_its_oxygens_on_Hf": 0.56}, "Zr": {"effective_coordination_number": 5.02, "oxygen_bond_angstrom": 2.058, "share_of_its_oxygens_on_Si": 0.35, "share_of_its_oxygens_on_Hf": 0.65}}, "Si_O_Si_bridges": 41, "oxygens_on_one_Si": 14, "O_O_bonds": 0}, "structure_from_the_learned_potentials": {"cell_angstrom": [10.5, 10.5, 29.0], "elements": "O Si O Si O O O O O O Si O Si O O O O Si O Si O O O Si O O Si O O O O Si Si Si O O Si O Si O O O O O O O Si Si Si O Si O Si Si O Si O O O O Si O Si Si O O O O O O Si O O Hf O O O O O O O Hf O O Hf O O Hf Hf Hf Hf O O O O O Hf O O O O O Hf O Hf Hf Hf O Hf O Hf Hf O O O Hf O Hf Hf O O O O Hf O O O O O O Hf O O Hf O O Hf O O Hf Hf O O O Zr O O O O O O Zr Zr O Zr O O Zr Zr O Ti O O O Ti O O O", "tags": "100011000101101101011011100110011111000111001110001001111000010000000100112112122211122211122211212112212121122112112112212212222112221121122211111111111111111111111111", "positions_angstrom": [[0.742, 2.868, 10.523], [8.499, 0.38, 6.387], [6.005, 5.307, 7.979], [9.253, 5.872, 6.922], [10.218, 2.326, 13.037], [7.149, 3.544, 9.548], [2.183, 1.842, 8.168], [8.112, 10.235, 7.83], [0.698, 2.908, 6.248], [6.846, 8.764, 9.111], [9.8, 2.844, 7.095], [9.338, 8.546, 10.252], [0.996, 1.782, 9.31], [5.594, 0.103, 7.361], [7.96, 7.942, 19.968], [10.456, 10.196, 12.116], [1.512, 9.627, 7.836], [8.147, 7.731, 9.413], [10.091, 1.973, 8.431], [9.482, 8.934, 11.815], [4.618, 4.017, 9.984], [7.318, 10.379, 5.375], [6.673, 0.912, 9.762], [5.039, 3.719, 11.548], [6.35, 0.744, 15.149], [7.854, 5.862, 6.09], [1.434, 7.113, 6.073], [2.449, 9.31, 12.039], [2.899, 8.211, 9.771], [1.994, 0.681, 5.807], [9.397, 4.352, 7.461], [3.067, 7.95, 11.375], [1.514, 0.104, 11.786], [2.74, 2.66, 13.337], [5.596, 5.084, 12.164], [3.474, 9.879, 15.871], [5.011, 2.874, 6.172], [5.503, 6.865, 5.872], [4.252, 7.87, 5.88], [8.73, 2.178, 11.025], [4.625, 7.781, 11.846], [1.439, 0.492, 10.203], [9.069, 6.907, 8.186], [4.816, 9.271, 5.164], [2.199, 6.646, 11.853], [7.494, 6.779, 10.592], [7.224, 2.248, 10.51], [2.5, 8.381, 8.228], [2.096, 2.129, 6.563], [8.59, 2.023, 6.365], [10.265, 7.674, 14.423], [5.71, 4.23, 5.591], [5.738, 3.947, 8.856], [10.009, 3.003, 11.597], [9.922, 4.614, 11.843], [10.081, 2.15, 14.654], [3.714, 3.163, 12.177], [1.685, 7.072, 7.692], [0.053, 6.23, 5.954], [9.991, 10.393, 6.081], [1.025, 9.971, 6.306], [6.155, 2.534, 11.692], [6.66, 10.376, 8.543], [6.28, 5.552, 6.378], [3.852, 8.416, 7.347], [5.303, 1.534, 5.29], [3.381, 3.003, 6.138], [5.571, 2.79, 7.717], [1.128, 8.597, 5.478], [2.094, 1.276, 12.742], [5.718, 0.02, 5.738], [2.946, 6.941, 5.387], [6.679, 0.33, 18.041], [2.667, 1.438, 16.366], [6.317, 9.306, 22.016], [4.282, 7.202, 15.868], [4.789, 4.481, 16.219], [6.315, 4.059, 22.018], [7.987, 2.694, 19.824], [8.068, 3.733, 23.828], [8.067, 8.984, 23.829], [4.565, 5.173, 22.311], [2.287, 0.366, 18.061], [1.056, 0.175, 20.228], [1.05, 4.186, 18.583], [9.816, 9.307, 22.013], [1.074, 1.291, 23.776], [8.066, 10.422, 22.303], [4.502, 4.365, 18.243], [2.884, 1.504, 19.687], [9.791, 1.627, 19.717], [9.819, 1.332, 21.822], [4.568, 1.291, 23.775], [2.813, 4.06, 22.018], [9.962, 5.479, 18.19], [10.024, 6.046, 14.446], [4.568, 10.421, 22.304], [7.831, 5.394, 16.499], [1.064, 3.731, 23.836], [6.528, 8.289, 17.679], [9.85, 3.018, 18.169], [6.316, 6.583, 21.826], [2.816, 7.837, 23.408], [9.774, 8.216, 18.189], [2.816, 2.584, 23.403], [5.489, 10.091, 16.548], [9.817, 2.586, 23.404], [4.54, 2.803, 19.575], [0.901, 9.432, 18.624], [1.062, 8.984, 23.83], [1.066, 5.171, 22.31], [9.791, 6.791, 19.704], [6.483, 3.156, 17.758], [2.819, 1.337, 21.816], [8.06, 0.185, 20.201], [6.113, 6.989, 19.73], [4.562, 3.731, 23.832], [8.202, 4.218, 18.369], [6.234, 6.822, 16.165], [9.819, 4.056, 22.017], [8.059, 1.294, 23.773], [1.022, 5.418, 20.207], [1.072, 6.543, 23.78], [1.065, 10.423, 22.303], [3.629, 2.34, 14.676], [2.821, 6.587, 21.824], [2.815, 9.311, 22.021], [9.816, 6.583, 21.826], [8.068, 6.543, 23.781], [7.066, 6.395, 14.162], [6.236, 1.587, 19.603], [6.314, 1.333, 21.817], [4.568, 8.98, 23.829], [6.317, 7.835, 23.408], [0.977, 1.73, 15.37], [4.565, 0.358, 20.152], [9.817, 7.839, 23.405], [8.074, 5.401, 20.03], [5.96, 5.848, 18.086], [6.314, 2.586, 23.401], [8.068, 5.173, 22.308], [4.566, 6.54, 23.785], [4.632, 1.448, 16.933], [4.576, 5.469, 20.159], [7.847, 9.976, 14.38], [1.138, 2.696, 19.95], [9.584, 3.579, 15.227], [9.794, 0.218, 18.26], [4.459, 8.031, 19.672], [1.065, 7.963, 20.014], [1.329, 7.832, 14.847], [6.348, 6.856, 12.228], [0.844, 5.564, 12.83], [2.248, 8.123, 17.697], [8.133, 9.414, 18.6], [1.778, 3.981, 13.524], [6.445, 8.747, 15.264], [2.835, 6.903, 19.701], [5.686, 2.818, 15.702], [2.591, 2.957, 17.761], [2.793, 8.163, 15.985], [9.226, 8.646, 15.113], [9.024, 0.953, 14.858], [7.057, 3.622, 14.486], [8.308, 4.867, 14.85], [10.196, 7.736, 12.729], [2.75, 5.45, 18.249], [8.006, 9.194, 12.496]]}, "structure_after_r2SCAN": {"cell_angstrom": [10.5, 10.5, 29.0], "elements": "O Si O Si O O O O O O Si O Si O O O O Si O Si O O O Si O O Si O O O O Si Si Si O O Si O Si O O O O O O O Si Si Si O Si O Si Si O Si O O O O Si O Si Si O O O O O O Si O O Hf O O O O O O O Hf O O Hf O O Hf Hf Hf Hf O O O O O Hf O O O O O Hf O Hf Hf Hf O Hf O Hf Hf O O O Hf O Hf Hf O O O O Hf O O O O O O Hf O O Hf O O Hf O O Hf Hf O O O Zr O O O O O O Zr Zr O Zr O O Zr Zr O Ti O O O Ti O O O", "tags": "100011000101101101011011100110011111000111001110001001111000010000000100112112122211122211122211212112212121122112112112212212222112221121122211111111111111111111111111", "positions_angstrom": [[0.766, 2.904, 10.48], [8.499, 0.38, 6.387], [6.005, 5.307, 7.979], [9.253, 5.872, 6.922], [10.098, 2.424, 12.936], [7.15, 3.564, 9.533], [2.183, 1.842, 8.168], [8.112, 10.235, 7.83], [0.698, 2.908, 6.248], [6.793, 8.758, 9.065], [9.8, 2.844, 7.095], [9.242, 8.624, 10.179], [0.986, 1.784, 9.296], [5.594, 0.103, 7.361], [7.438, 8.153, 19.847], [10.303, 10.209, 12.1], [1.512, 9.627, 7.836], [8.102, 7.734, 9.367], [10.091, 1.973, 8.431], [9.288, 8.994, 11.746], [4.586, 3.946, 9.951], [7.318, 10.379, 5.375], [6.654, 0.912, 9.757], [5.006, 3.7, 11.524], [5.973, 0.773, 15.074], [7.854, 5.862, 6.09], [1.434, 7.113, 6.073], [2.312, 9.338, 12.048], [2.852, 8.238, 9.775], [1.994, 0.681, 5.807], [9.397, 4.352, 7.461], [2.931, 7.986, 11.381], [1.359, 0.11, 11.768], [2.573, 2.713, 13.231], [5.508, 5.12, 12.05], [3.023, 9.961, 15.733], [5.011, 2.874, 6.172], [5.503, 6.865, 5.872], [4.252, 7.87, 5.88], [8.746, 2.171, 10.899], [4.484, 7.819, 11.844], [1.321, 0.472, 10.183], [9.069, 6.907, 8.186], [4.816, 9.271, 5.164], [2.028, 6.705, 11.826], [7.451, 6.782, 10.533], [7.218, 2.256, 10.477], [2.5, 8.381, 8.228], [2.096, 2.129, 6.563], [8.59, 2.023, 6.365], [9.891, 7.665, 14.323], [5.71, 4.23, 5.591], [5.738, 3.947, 8.856], [9.974, 3.065, 11.479], [9.845, 4.677, 11.666], [9.742, 2.172, 14.497], [3.706, 3.118, 12.187], [1.685, 7.072, 7.692], [0.053, 6.23, 5.954], [9.991, 10.393, 6.081], [1.025, 9.971, 6.306], [6.168, 2.557, 11.671], [6.66, 10.376, 8.543], [6.28, 5.552, 6.378], [3.852, 8.416, 7.347], [5.303, 1.534, 5.29], [3.381, 3.003, 6.138], [5.571, 2.79, 7.717], [1.128, 8.597, 5.478], [1.93, 1.321, 12.674], [5.718, 0.02, 5.738], [2.946, 6.941, 5.387], [6.15, 0.395, 17.915], [2.257, 1.527, 16.27], [5.761, 9.557, 21.854], [3.866, 7.315, 15.878], [4.414, 4.603, 16.076], [5.759, 4.31, 21.855], [7.44, 2.903, 19.71], [7.512, 3.984, 23.666], [7.511, 9.235, 23.667], [4.009, 5.424, 22.149], [1.821, 0.498, 17.951], [0.493, 0.408, 20.063], [0.511, 4.371, 18.413], [9.26, 9.558, 21.85], [0.518, 1.542, 23.614], [7.51, 10.673, 22.14], [3.964, 4.556, 18.082], [2.359, 1.717, 19.536], [9.248, 1.827, 19.557], [9.263, 1.583, 21.659], [4.012, 1.542, 23.613], [2.257, 4.311, 21.856], [9.41, 5.657, 18.064], [9.681, 6.039, 14.345], [4.012, 10.672, 22.141], [7.397, 5.418, 16.356], [0.508, 3.982, 23.674], [6.1, 8.358, 17.497], [9.296, 3.204, 18.028], [5.76, 6.834, 21.664], [2.26, 8.088, 23.245], [9.272, 8.386, 18.047], [2.26, 2.835, 23.241], [5.04, 10.108, 16.395], [9.261, 2.837, 23.242], [4.018, 3.01, 19.401], [0.378, 9.626, 18.49], [0.506, 9.235, 23.668], [0.51, 5.422, 22.148], [9.276, 6.989, 19.557], [6.008, 3.205, 17.638], [2.263, 1.588, 21.653], [7.528, 0.412, 20.037], [5.612, 7.169, 19.563], [4.006, 3.982, 23.669], [7.644, 4.408, 18.284], [5.825, 6.858, 16.023], [9.263, 4.307, 21.854], [7.503, 1.545, 23.611], [0.502, 5.638, 20.025], [0.516, 6.794, 23.617], [0.509, 10.674, 22.14], [3.314, 2.407, 14.646], [2.265, 6.838, 21.661], [2.259, 9.562, 21.859], [9.26, 6.834, 21.664], [7.512, 6.794, 23.619], [6.799, 6.442, 14.053], [5.707, 1.753, 19.412], [5.758, 1.584, 21.655], [4.012, 9.231, 23.667], [5.761, 8.086, 23.246], [0.566, 1.683, 15.276], [4.023, 0.575, 19.999], [9.261, 8.09, 23.243], [7.536, 5.631, 19.915], [5.582, 5.906, 17.978], [5.758, 2.836, 23.239], [7.512, 5.424, 22.146], [4.011, 6.791, 23.623], [4.206, 1.486, 16.855], [4.026, 5.692, 19.976], [7.454, 9.993, 14.244], [0.61, 2.917, 19.778], [9.228, 3.589, 15.081], [9.267, 0.399, 18.106], [3.953, 8.21, 19.422], [0.55, 8.186, 19.88], [0.967, 7.815, 14.713], [6.226, 6.909, 12.124], [0.647, 5.642, 12.785], [1.717, 8.277, 17.566], [7.634, 9.584, 18.473], [1.635, 4.048, 13.36], [6.013, 8.761, 15.066], [2.312, 7.1, 19.526], [5.297, 2.866, 15.657], [2.104, 3.104, 17.594], [2.358, 8.252, 15.898], [8.853, 8.672, 14.971], [8.634, 1.005, 14.547], [6.659, 3.645, 14.393], [7.929, 4.863, 14.739], [9.893, 7.737, 12.636], [2.224, 5.624, 18.062], [7.774, 9.239, 12.356]]}, "run_times": ["melt and quench of 2 cells with the learned potential PET-MAD, 64 runs (168 atoms): 2,771 to 4,837 s each on 4 vCPUs (AMD EPYC, Intel Xeon).", "r²SCAN relaxation, 128 runs (168 atoms): 106 to 725 s each on 16 vCPUs (AMD EPYC, Intel Xeon).", "HSE06 single point, 4 runs (168 atoms): 511 to 561 s each on 16 vCPUs (AMD EPYC)."]}